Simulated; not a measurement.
{"material": "amorphous SiO₂/largely crystalline HfO₂ with an oxide layer of 75% Li and 25% Mo", "family": "dipole layers between amorphous silica and largely crystalline hafnia", "design": {"dopant": "Mo", "codopant": "Li", "share": 75}, "added_cations_1e14_per_cm2": {"Li": 5.44, "Mo": 1.81}, "method": "Learned potentials made this structure. NEP89 quenched the two films, and PET-MAD relaxed them, and then, with every mass set to 25 u, melted the middle of the stack at 5000 K, held it at 3200 K for 4.5 ps, cooled it to 1400 K in 9 ps and then to 100 K, and relaxed it. r²SCAN at 500 eV (PAW, Γ point, dipole correction) then relaxed it for up to 12 steps, towards 0.12 eV/Å. Atoms tagged 0 stayed where the potentials put them, and those tagged 2 moved as one body. The undoped stacks' and crystalline oxides' values were calculated beforehand in the DFT code, with the same PAW files. A threshold shift is the vacuum step of a blank, which is the same stack with a layer of HfO₂, less this stack's.", "check_against_measurements": "This method missed its check: for six elements, differences between mean shifts were 0.32 V off, where 0.25 was allowed and predicting no change gives 0.44. That supports a large change's direction, and not its size. The other quantities are unchecked. No measured shift was compared for Li. No measured shift was compared for Mo.", "limits": "There is no silicon channel, gate metal or fixed charge, and the layer was put at the interface by hand. The potentials have no explicit long-range electrostatics. PET-MAD's energies favour large dipoles more than r²SCAN's do, so it probably exaggerates differences between layers. The slab's free faces can set its gap. The melt's height is fixed by an assumed volume for each oxide, which the added thickness mostly repeats.", "note": "This is one small glass. Its step scatters from glass to glass by 0.6 to 1.2 V, depending on the layer, so only the mean of many is a prediction. A state's shares are as the DFT code divides it among the atoms, and another division would give other shares.", "zero_of_the_shifts": "The blank only adds HfO₂ to HfO₂, which should shift nothing, yet its vacuum step lies 0.26 ± 0.05 V from that of the stack with no layer, for an unknown cause. So the zero of these shifts is unsure by about that much, and those from the blank were mostly more negative than the measured ones.", "threshold_shift_of_all_cells_V": {"mean": -0.818, "standard_error": 0.082, "cells": 128, "mean_from_the_stack_with_no_layer": -0.553}, "r2SCAN": {"vacuum_step_hafnia_less_silica_eV": 0.139, "slab_gap_eV": 2.351, "highest_filled_state_shares": {"O": 0.95, "Si": 0.0, "Hf": 0.05, "Mo": 0.0, "Li": 0.0}, "lowest_empty_state_shares": {"O": 0.39, "Si": 0.0, "Hf": 0.04, "Mo": 0.56, "Li": 0.0}, "threshold_shift_V": -1.31, "largest_force_left_eV_per_angstrom": 0.108, "dopants": {"Li": {"effective_coordination_number": 2.74, "oxygen_bond_angstrom": 1.995, "share_of_its_oxygens_on_Si": 0.5, "share_of_its_oxygens_on_Hf": 0.56}, "Mo": {"effective_coordination_number": 4.1, "oxygen_bond_angstrom": 1.796, "share_of_its_oxygens_on_Si": 0.22, "share_of_its_oxygens_on_Hf": 0.56}}, "Si_O_Si_bridges": 41, "oxygens_on_one_Si": 14, "O_O_bonds": 0}, "structure_from_the_learned_potentials": {"cell_angstrom": [10.5, 10.5, 28.0], "elements": "O O O O O Si Si O O O O O O O Si O O Si O O O Si Si Si Si O O Si O O O Si O Si O O O O O O O Si O O O Si O Si O O Si Si O O Si O Si O O Si Si O O O Si O Si O O Si O Si Hf Hf Hf Hf Hf O O O O Hf O O Hf O Hf Hf Hf O O O O Hf O Hf O O O O O O O O O O O O O O O Hf Hf O Hf O Hf O O O Hf O Hf O O O O Hf O Hf O Hf Hf Hf O O O O O O O O O Hf O Mo O O Li Li Li Li O O O Mo Li O Li O O", "tags": "11101111001111100001111010001011000001101101100001000001001011000110000121212121212221212211122211122221221121121221221211112211111121221221221111111111111111111", "positions_angstrom": [[3.071, 8.772, 12.909], [2.071, 7.428, 10.254], [2.484, 4.6, 9.8], [6.349, 4.383, 5.632], [6.974, 8.925, 9.271], [3.95, 3.289, 15.732], [8.204, 2.632, 15.651], [4.973, 7.132, 11.428], [3.03, 7.819, 5.985], [0.044, 4.913, 8.363], [10.352, 0.264, 9.836], [6.319, 4.859, 11.402], [8.454, 9.88, 11.436], [4.002, 3.541, 11.575], [2.342, 9.983, 12.081], [4.617, 9.996, 6.153], [5.6, 1.878, 5.639], [1.66, 4.864, 8.419], [2.139, 3.711, 7.387], [2.442, 3.215, 15.072], [7.579, 7.303, 11.312], [5.658, 3.362, 11.487], [2.425, 8.686, 9.362], [7.954, 4.515, 5.897], [6.28, 6.38, 10.843], [3.749, 8.804, 8.334], [10.024, 2.492, 7.318], [2.183, 3.877, 5.766], [6.003, 2.677, 10.043], [4.959, 3.397, 7.712], [10.257, 6.364, 12.767], [10.199, 2.837, 11.109], [3.728, 3.622, 5.336], [8.817, 10.15, 6.033], [9.662, 0.844, 5.301], [1.021, 2.878, 5.171], [1.15, 9.013, 8.332], [7.551, 3.977, 16.338], [6.35, 6.451, 9.193], [2.187, 6.271, 7.824], [9.735, 4.063, 11.994], [2.821, 3.131, 10.518], [5.723, 0.973, 8.111], [9.482, 8.344, 9.717], [2.842, 9.863, 10.468], [6.803, 7.678, 8.184], [1.872, 5.429, 5.358], [10.202, 9.527, 8.815], [5.679, 7.827, 7.015], [2.551, 0.899, 12.69], [5.149, 3.364, 6.084], [10.038, 2.383, 5.691], [9.385, 9.998, 7.534], [8.171, 4.303, 7.512], [5.798, 0.552, 6.529], [3.534, 2.087, 9.473], [9.48, 3.697, 8.26], [8.848, 3.365, 5.151], [9.754, 1.516, 11.956], [4.233, 8.568, 6.82], [8.059, 8.606, 10.49], [9.359, 3.028, 9.724], [7.244, 10.468, 6.15], [8.555, 5.945, 5.38], [9.135, 7.288, 6.1], [6.271, 2.361, 12.575], [5.036, 2.267, 8.838], [8.223, 7.359, 7.458], [0.26, 7.228, 6.277], [1.817, 6.752, 6.313], [8.934, 8.699, 5.298], [9.989, 0.03, 11.405], [0.956, 1.402, 22.413], [4.604, 4.932, 18.641], [3.55, 3.152, 21.328], [6.222, 10.365, 16.489], [8.798, 6.652, 21.305], [6.368, 4.118, 18.673], [2.434, 4.901, 21.033], [4.497, 9.439, 16.811], [7.679, 4.903, 21.02], [4.047, 1.332, 18.3], [4.921, 3.156, 22.802], [7.363, 10.146, 22.838], [6.215, 1.4, 22.424], [9.061, 1.806, 16.784], [3.551, 6.654, 21.325], [4.998, 8.447, 13.126], [8.796, 10.152, 21.304], [2.107, 3.15, 22.849], [7.996, 5.599, 14.074], [0.264, 5.073, 15.012], [10.045, 4.68, 17.457], [6.215, 4.902, 22.422], [10.165, 3.152, 22.78], [0.96, 4.899, 22.415], [4.223, 1.766, 16.292], [1.196, 2.348, 17.905], [8.791, 10.284, 13.845], [4.96, 1.408, 20.843], [4.961, 8.402, 20.841], [7.364, 6.652, 22.836], [2.106, 6.652, 22.842], [5.434, 6.338, 17.3], [7.68, 8.401, 21.017], [10.207, 1.405, 20.823], [8.757, 3.047, 19.186], [5.86, 9.901, 14.445], [10.208, 8.406, 20.825], [5.963, 1.087, 18.079], [8.257, 9.544, 16.46], [6.217, 8.399, 22.42], [8.184, 4.867, 18.208], [7.363, 3.153, 22.838], [0.959, 8.403, 22.413], [8.549, 6.628, 19.24], [3.548, 10.155, 21.324], [4.919, 10.155, 22.796], [6.567, 8.923, 18.182], [2.105, 10.153, 22.846], [8.511, 8.449, 18.374], [9.089, 3.11, 14.39], [9.956, 1.614, 18.54], [0.532, 0.112, 15.532], [10.166, 6.653, 22.779], [4.92, 6.654, 22.801], [3.805, 3.058, 19.245], [4.699, 8.358, 18.471], [0.656, 9.591, 12.041], [10.362, 6.568, 16.539], [3.597, 10.032, 19.164], [1.4, 4.03, 16.704], [8.797, 3.153, 21.305], [6.914, 0.581, 13.215], [2.432, 1.404, 21.03], [10.208, 4.9, 20.827], [5.624, 7.064, 14.367], [2.435, 8.406, 21.032], [4.958, 4.907, 20.842], [9.069, 10.269, 19.117], [10.164, 10.158, 22.778], [7.679, 1.401, 21.027], [8.204, 6.532, 16.764], [6.37, 5.715, 15.592], [5.124, 4.166, 15.074], [9.576, 5.001, 13.616], [10.207, 7.979, 14.923], [1.648, 5.978, 17.048], [5.013, 9.788, 10.177], [1.0, 8.179, 19.342], [3.298, 6.251, 10.841], [0.671, 7.501, 11.525], [3.713, 6.715, 19.216], [3.488, 4.163, 17.072], [10.402, 8.213, 17.686], [9.665, 9.628, 15.245], [6.763, 2.26, 19.276], [5.869, 9.873, 11.934], [1.982, 1.547, 14.273], [7.082, 1.478, 15.196], [1.314, 2.708, 10.911]]}, "structure_after_r2SCAN": {"cell_angstrom": [10.5, 10.5, 28.0], "elements": "O O O O O Si Si O O O O O O O Si O O Si O O O Si Si Si Si O O Si O O O Si O Si O O O O O O O Si O O O Si O Si O O Si Si O O Si O Si O O Si Si O O O Si O Si O O Si O Si Hf Hf Hf Hf Hf O O O O Hf O O Hf O Hf Hf Hf O O O O Hf O Hf O O O O O O O O O O O O O O O Hf Hf O Hf O Hf O O O Hf O Hf O O O O Hf O Hf O Hf Hf Hf O O O O O O O O O Hf O Mo O O Li Li Li Li O O O Mo Li O Li O O", "tags": "11101111001111100001111010001011000001101101100001000001001011000110000121212121212221212211122211122221221121121221221211112211111121221221221111111111111111111", "positions_angstrom": [[3.044, 9.019, 12.883], [2.079, 7.5, 10.288], [2.48, 4.6, 9.796], [6.349, 4.383, 5.632], [6.997, 8.941, 9.254], [3.761, 3.722, 15.566], [8.081, 2.946, 15.529], [4.93, 7.338, 11.353], [3.03, 7.819, 5.985], [0.044, 4.913, 8.363], [10.306, 0.295, 9.802], [6.18, 4.987, 11.385], [8.494, 9.878, 11.472], [3.944, 3.567, 11.564], [2.335, 10.191, 12.002], [4.617, 9.996, 6.153], [5.6, 1.878, 5.639], [1.66, 4.864, 8.419], [2.139, 3.711, 7.387], [2.266, 3.66, 14.881], [7.541, 7.351, 11.298], [5.594, 3.47, 11.462], [2.428, 8.736, 9.366], [7.954, 4.515, 5.897], [6.206, 6.502, 10.832], [3.749, 8.804, 8.334], [10.024, 2.492, 7.318], [2.183, 3.877, 5.766], [5.976, 2.752, 10.039], [4.959, 3.397, 7.712], [10.02, 6.622, 12.603], [10.177, 2.926, 11.075], [3.728, 3.622, 5.336], [8.817, 10.15, 6.033], [9.662, 0.844, 5.301], [1.021, 2.878, 5.171], [1.15, 9.013, 8.332], [7.447, 4.28, 16.228], [6.317, 6.478, 9.184], [2.187, 6.271, 7.824], [9.97, 4.216, 11.954], [2.786, 3.106, 10.506], [5.723, 0.973, 8.111], [9.489, 8.351, 9.716], [2.821, 9.967, 10.405], [6.803, 7.678, 8.184], [1.872, 5.429, 5.358], [10.202, 9.527, 8.815], [5.679, 7.827, 7.015], [2.578, 1.144, 12.524], [5.149, 3.364, 6.084], [10.038, 2.383, 5.691], [9.385, 9.998, 7.534], [8.171, 4.303, 7.512], [5.798, 0.552, 6.529], [3.531, 2.087, 9.456], [9.48, 3.697, 8.26], [8.848, 3.365, 5.151], [9.659, 1.62, 11.898], [4.233, 8.568, 6.82], [8.078, 8.634, 10.497], [9.266, 3.095, 9.732], [7.244, 10.468, 6.15], [8.555, 5.945, 5.38], [9.135, 7.288, 6.1], [6.273, 2.549, 12.562], [5.033, 2.276, 8.845], [8.223, 7.359, 7.458], [0.26, 7.228, 6.277], [1.817, 6.752, 6.313], [8.934, 8.699, 5.298], [9.963, 0.131, 11.382], [0.787, 1.873, 22.234], [4.414, 5.405, 18.468], [3.381, 3.623, 21.149], [6.063, 10.757, 16.379], [8.63, 7.123, 21.125], [6.194, 4.626, 18.467], [2.265, 5.372, 20.853], [4.319, 9.848, 16.633], [7.51, 5.374, 20.841], [3.826, 1.799, 18.135], [4.752, 3.627, 22.622], [7.194, 10.617, 22.659], [6.046, 1.871, 22.245], [8.989, 2.144, 16.635], [3.382, 7.125, 21.146], [4.977, 8.728, 13.039], [8.628, 10.623, 21.124], [1.938, 3.62, 22.67], [7.819, 5.768, 13.892], [0.054, 5.428, 14.903], [9.908, 5.059, 17.344], [6.047, 5.373, 22.242], [9.996, 3.622, 22.6], [0.791, 5.37, 22.236], [3.956, 2.189, 16.126], [1.098, 2.768, 17.771], [8.779, 10.603, 13.932], [4.791, 1.879, 20.663], [4.792, 8.873, 20.662], [7.195, 7.123, 22.656], [1.937, 7.123, 22.662], [5.228, 6.803, 17.125], [7.511, 8.872, 20.838], [10.038, 1.876, 20.644], [8.574, 3.459, 19.012], [5.769, 10.193, 14.345], [10.039, 8.877, 20.646], [5.749, 1.549, 17.898], [8.034, 9.906, 16.366], [6.048, 8.87, 22.24], [8.056, 5.281, 18.1], [7.195, 3.624, 22.658], [0.79, 8.874, 22.233], [8.477, 7.098, 19.033], [3.38, 10.626, 21.145], [4.751, 10.626, 22.617], [6.358, 9.372, 18.11], [1.936, 10.623, 22.666], [8.298, 8.958, 18.254], [8.949, 3.369, 14.233], [9.845, 2.065, 18.408], [0.528, 0.383, 15.566], [9.997, 7.124, 22.6], [4.751, 7.124, 22.622], [3.635, 3.536, 19.066], [4.481, 8.794, 18.296], [0.677, 9.776, 12.025], [10.149, 6.947, 16.378], [3.395, 10.494, 18.985], [1.242, 4.459, 16.556], [8.628, 3.624, 21.126], [6.934, 0.787, 13.176], [2.263, 1.875, 20.85], [10.039, 5.371, 20.648], [5.649, 7.368, 14.233], [2.266, 8.876, 20.852], [4.789, 5.378, 20.663], [8.935, 10.734, 18.96], [9.995, 10.629, 22.599], [7.51, 1.872, 20.847], [8.006, 6.827, 16.575], [6.26, 6.034, 15.508], [4.983, 4.528, 14.924], [9.424, 5.231, 13.474], [10.138, 8.301, 14.756], [1.434, 6.428, 16.916], [5.103, 9.813, 10.101], [0.814, 8.716, 19.125], [3.286, 6.31, 10.874], [0.708, 7.667, 11.595], [3.491, 7.167, 19.04], [3.314, 4.631, 16.883], [10.136, 8.773, 17.322], [9.649, 9.906, 15.336], [6.598, 2.724, 19.056], [5.923, 10.066, 11.837], [2.138, 1.829, 14.194], [6.951, 1.796, 15.112], [1.248, 2.673, 10.739]]}, "run_times": ["melt and quench of 2 cells with the learned potential PET-MAD, 64 runs (161 atoms): 2,026 to 5,312 s each on 4 vCPUs (AMD EPYC, Intel Xeon).", "r²SCAN relaxation, 128 runs (161 atoms): 101 to 1,311 s each on 16 vCPUs (AMD EPYC, Intel Xeon).", "HSE06 single point, 4 runs (161 atoms): 416 to 1,036 s each on 16 vCPUs (AMD EPYC, Intel Xeon)."]}